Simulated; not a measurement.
{"formula": "Cu3Ta7O19", "space_group": "P6_3/m", "property": "point defect", "of": {"defect": "O vacancy", "site": ["O", "4e", 0, 0, 0.1623]}, "method": {"name": "DD-RSH-CAM supercell at one k-point, with the atoms held where r²SCAN left them after a search in PBEsol, and corrected for its size", "program": "VASP 6.6.1, with our DFT code for the band gap and the permittivities, and pydefect 0.10.1 for the correction", "known_error": "Seven anion vacancies' levels were 0.2 eV from measured ones on average."}, "notes": ["The remaining notes are on the crystal's structure and ground state.", "r²SCAN binds monovalent Cu in oxides too weakly against divalent Cu and the metal, by about 0.1 eV for each Cu atom in our test against measurement. So it makes Cu₂O unstable against CuO and Cu, though the real one is stable.", "r²SCAN puts Cu's and Ag's filled d levels too high, so such a compound's gap is typically 0.8 to 1.5 eV too narrow, and can close."], "caution": "Some of these results are doubtful; see the notes after them.", "values": {"host_band_gap_eV": 3.36, "stable_charges": [2, 1, 0], "further_charges_may_be_stable": true, "transition_levels": [{"charges": "+2/+1", "above_valence_band_eV": 2.09, "below_conduction_band_eV": 1.27}, {"charges": "+1/0", "above_valence_band_eV": 2.49, "below_conduction_band_eV": 0.86}]}, "structure": {"cell": {"a": 6.229, "c": 20.213}, "sites": [["Cu", "6g", 0.5, 0, 0], ["Ta", "2b", 0, 0, 0], ["Ta", "12i", 0.0295, 0.3354, 0.1566], ["O", "4e", 0, 0, 0.1623], ["O", "4f", "1/3", "2/3", 0.1376], ["O", "6h", 0.0749, 0.362, 0.25], ["O", "12i", 0.029, 0.2773, 0.0563], ["O", "12i", 0.0855, 0.4196, 0.6543]], "relaxed_in": "r²SCAN", "starting_structure": "a calculated one from the Materials Project"}, "ground_state": {"method": "r²SCAN", "program": "our DFT code", "energy_above_hull_meV_per_atom": 20, "magnetic_order": "none"}, "notes_on_the_results": {"notes": ["Charges from +2 to 0 were calculated, in a supercell of 174 atoms whose images lie 10.8 Å apart. There, at one mean-value k-point, away from Γ, VASP relaxed eight defect structures with PBEsol, and then, with r²SCAN, the best at each charge that the defect held. A relaxation stops, often at its first step in the second functional, once it is predicted to gain under 4 meV more in the first or 8 meV in the second, and that gain is counted. One that runs out of steps may have up to 50 meV left. The size correction (after Kumagai and Oba) uses a static permittivity taken as 34 to 97 by axis. In our DFT code's perturbation theory with r²SCAN a polar vibration is too near zero in frequency to fix the permittivity, and that vibration is taken as real and very soft. Of three sites it is on the one that is lowest at a charge of +2, by 0.17 and 0.20 eV in PBEsol. Its other charges were started only there, and on another site its levels may differ. Of the five sites that O has, only three were calculated.", "VASP then ran DD-RSH-CAM on three of the defect's structures and on the perfect cell, with the atoms held. Those are the states that were stable in r²SCAN or might become so, and the hybrid hasn't tested any other charge. The valence-band top is the perfect cell's highest level, moved by r²SCAN's step from its k-point to the true top, and the gap of 3.4 eV is DD-RSH-CAM's by our DFT code. These values leave out spin–orbit coupling, which narrows the ground state's gap by 0.04 eV. DD-RSH-CAM's share of exact exchange falls from 100% at short range to 16% at long range, which is the inverse of the crystal's electronic permittivity, and is half way between at 0.4 Å. Where a band edge is made of d levels whose shell isn't full, DD-RSH-CAM's gap can be far too wide: by 1 to 3 eV in the monoxides from MnO to NiO (Liu et al., 2020, J. Phys.: Condens. Matter 32, 015502). In our tests it is 0.7 eV too wide in TiO₂, whose shell is empty, and in LiCoO₂, whose cobalt has no moment, it is 6.5 eV where HSE06 gives 4.2. In our tests DD-RSH-CAM gives Cu₂O its measured gap, but makes those of CuCl, CuBr and CuI 0.5 to 0.8 eV too wide.", "As the Fermi level rises through the gap, the defect's charge goes from +2 to +1, then 0. (+2/+1) lies 2.09 eV above the valence-band top and 1.27 eV below the conduction-band bottom. (+1/0) lies 2.49 eV above the valence-band top and 0.86 eV below the conduction-band bottom. No negative state was found to be stable in the gap.", "Counting from the valence-band top, the study from r²SCAN's energies, in HSE06's gap of 2.4 eV, has (+2/+1) at 1.50 eV; (+1/0) at 1.76 eV. That puts (+2/+1) 0.91 eV and (+1/0) 0.65 eV below HSE06's conduction-band bottom.", "At a charge of +2, its 3 nearest Ta (at first 2.01 Å away) move about 0.1 Å outwards, and its 3 nearest O (at first 2.40 Å away) move about 0.4 Å inwards. At a charge of +1, with one unpaired electron and 84% of the atoms' spin on three Ta, its 3 nearest Ta (at first 2.01 Å away) move by under 0.05 Å on average, and its 3 nearest O (at first 2.40 Å away) move about 0.25 Å inwards. At a charge of 0, its 3 nearest Ta (at first 2.01 Å away) move about 0.1 Å inwards, and its 3 nearest O (at first 2.40 Å away) move about 0.2 Å inwards.", "No run was made at a negative charge, since the search stops where PBEsol shows no level of the defect's own for more electrons, so such a state isn't ruled out."]}, "run_times": {"this_property": ["Our DFT code, r²SCAN DFPT permittivity and Born charges with their ground state (58 atoms, 50 k-points, further k-points of its own for the field's response): 3.5 min on 16 vCPUs (AMD EPYC).", "Our DFT code, RPA@r²SCAN dielectric matrix at one q-point with its ground state (58 atoms, 4 k-points, 2,833 empty bands, 100 eV screening cutoff): 4.7 min on 16 vCPUs (AMD EPYC).", "Our DFT code, DD-RSH-CAM single point (58 atoms, 16 k-points): 3.5 min on 16 vCPUs (AMD EPYC).", "Our DFT code, r²SCAN single point (58 atoms, 32 k-points): 16 s on 16 vCPUs (AMD EPYC).", "Our DFT code, HSE06 single point (58 atoms, 16 k-points): 2.2 min on 16 vCPUs (AMD EPYC).", "Our DFT code, r²SCAN single point with band energies (58 atoms, 50 k-points, bands at 4 k-points): 15 s on 16 vCPUs (AMD EPYC).", "Our DFT code, r²SCAN DFPT Γ-point phonons, permittivity and Born charges with their ground state (58 atoms, 50 k-points, further k-points of its own for the field's response): 13 min on 16 vCPUs (AMD EPYC).", "Our DFT code, r²SCAN DFPT Γ-point phonons with their ground state (58 atoms, 147 k-points): 24 min on 16 vCPUs (AMD EPYC).", "pydefect, finite-size charge corrections, 10 runs: 3 to 4 s each on 4 vCPUs, summing to 31 s.", "Its runs, timed or not, include those on the perfect crystal, and the semilocal search for the defect's structures."]}}